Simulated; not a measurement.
{"formula": "Y4AsS2", "space_group": "C2/m", "property": "electric field gradients and quadrupole couplings", "method": {"name": "r²SCAN", "program": "dft", "known_error": "In our tests on 74 crystals, 83 quadrupole couplings of various elements lay typically 10% from the measured ones, and within 25% four times in five, though small ones can be far off."}, "notes": ["The gradients are for atoms at rest. Vzz is the tensor's principal value of largest size. A coupling is the size of eQVzz/h, for the isotope's tabulated quadrupole moment Q (Stone, IAEA, INDC(NDS)-0833, 2021). A site's number counts its element's sites in the structure's order."], "caution": "Some of these results are doubtful; see the notes after them.", "values": {"sites": {"Y1": {"Vzz_1e21_V_per_m2": -4.54, "asymmetry": 0.27}, "Y2": {"Vzz_1e21_V_per_m2": 4.83, "asymmetry": 0.46}, "As": {"Vzz_1e21_V_per_m2": -5.33, "asymmetry": 0.87, "Vzz_axis": "at 34° to its shortest bond (to Y)", "isotope": "75As", "quadrupole_coupling_size_MHz": 40.1, "highest_NQR_line_MHz": 22.4}, "S": {"Vzz_1e21_V_per_m2": -1.28, "asymmetry": 0.07, "isotope": "33S", "quadrupole_coupling_size_MHz": 2.14, "highest_NQR_line_MHz": 1.07}}}, "structure": {"cell": {"a": 14.789, "b": 3.927, "c": 6.675, "beta": 116.34}, "sites": [["Y", "4i", 0.1255, 0, 0.4595], ["Y", "4i", 0.3713, 0, 0.0339], ["As", "2a", 0, 0, 0], ["S", "4i", 0.2575, 0, 0.2621]], "relaxed_in": "r²SCAN", "starting_structure": "a calculated one from the Alexandria database"}, "ground_state": {"method": "r²SCAN", "program": "dft", "energy_above_hull_meV_per_atom": 111, "magnetic_order": "none"}, "notes_on_the_results": {"notes": ["By Löwdin's projections, As's p orbital along the axis of Vzz holds 1.35 electrons, and the two across it 1.32 each on average. These counts move charge from anions to cations, so they compare only between sites with like neighbours, and to about 0.03 electron. In our tests an imbalance of under 0.2 electron followed the gradient poorly.", "At Y1, Y2 and S, a coarser mesh of k-points may change the gradient by up to a quarter, or by 0.04 × 10²¹ V/m² where it is small.", "Where the asymmetry is near 1, Vzz's sign and axis say little."]}, "run_times": {"this_property": ["r²SCAN single point with electric field gradients, 2 runs (7 atoms): 13 s (1,080 k-points) and 29 s (2,304 k-points) on 16 vCPUs (Intel Xeon).", "r²SCAN single point (7 atoms, 512 k-points): 12 s on 16 vCPUs (Intel Xeon).", "Together these used 14 vCPU-minutes."]}}